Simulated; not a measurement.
{"formula": "C14H18BrNOS", "space_group": "P2_1", "property": "Bader charges", "method": {"name": "r²SCAN+rVV10, with Bader's analysis of the density", "program": "our DFT code", "known_error": "In our tests on over 100 crystals, our DFT code's and VASP's mean charges of an element differed by 0.01 e in the median, and by about 0.3 e at most, in perchlorates, where our DFT code's match a calculation with all the electrons."}, "notes": ["Sites are numbered by element in the order of the structure's list, and are given only where an element's atoms differ by 0.05 e or more.", "A Bader charge is not an oxidation state: in a salt it's usually smaller, and in an alloy it also counts how the atoms share the space.", "Our own script averages the atoms' charges, and gives any maximum of the density on a bond between two like atoms of a non-metal or metalloid to those atoms.", "The remaining notes are on the crystal's structure and ground state.", "In a crystal of molecules, the gap in r²SCAN+rVV10 was typically 35 to 45% narrower than by G₀W₀ in our tests."], "caution": "The crystal's structure or ground state is in some doubt; see the notes after the results.", "values": {"mean_charges_e": {"C": 0.11, "H": 0.06, "O": -1.25, "N": -1.31, "S": -0.01, "Br": -0.08}, "charges_of_unlike_sites_e": {"C1": -0.03, "C2": -0.04, "C3": 0.01, "C4": 0.0, "C5": -0.01, "C6": -0.01, "C7": -0.13, "C8": 0.03, "C9": -0.05, "C10": -0.07, "C11": 0.03, "C12": -0.07, "C13": 0.36, "C14": 1.49, "H1": 0.01, "H2": 0.06, "H3": 0.06, "H4": -0.01, "H5": 0.06, "H6": 0.09, "H7": 0.0, "H8": 0.0, "H9": 0.01, "H10": 0.11, "H11": 0.05, "H12": -0.01, "H13": 0.0, "H14": 0.04, "H15": 0.05, "H16": 0.06, "H17": 0.03, "H18": 0.5}, "mean_basin_volumes_Å3": {"C": 10.1, "H": 6.5, "O": 16.5, "N": 13.8, "S": 26.2, "Br": 37.3}}, "structure": {"cell": {"a": 11.1, "b": 4.901, "c": 13.128, "beta": 92.37}, "sites": [["C", "2a", 0.0467, 0, 0.2354], ["C", "2a", 0.0342, 0.636, 0.1131], ["C", "2a", 0.0779, 0.5228, 0.7678], ["C", "2a", 0.0911, 0.154, 0.8903], ["C", "2a", 0.1046, 0.8077, 0.1761], ["C", "2a", 0.1184, 0.1262, 0.5321], ["C", "2a", 0.1457, 0.3482, 0.8305], ["C", "2a", 0.2018, 0.9202, 0.4842], ["C", "2a", 0.2403, 0.7955, 0.1821], ["C", "2a", 0.2997, 0.7678, 0.0827], ["C", "2a", 0.3076, 0.8304, 0.5541], ["C", "2a", 0.3836, 0.9407, 0.0528], ["C", "2a", 0.391, 0.0671, 0.5803], ["C", "2a", 0.4261, 0.661, 0.3191], ["H", "2a", 0.042, 0.174, 0.4801], ["H", "2a", 0.0998, 0.1366, 0.2842], ["H", "2a", 0.0761, 0.4836, 0.0662], ["H", "2a", 0.0818, 0.0486, 0.6027], ["H", "2a", 0.1215, 0.6759, 0.7228], ["H", "2a", 0.1453, 0.0187, 0.9387], ["H", "2a", 0.1643, 0.318, 0.5506], ["H", "2a", 0.1501, 0.7406, 0.4593], ["H", "2a", 0.2381, 0.0073, 0.415], ["H", "2a", 0.2755, -0.0249, 0.2223], ["H", "2a", 0.2741, 0.5934, 0.0353], ["H", "2a", 0.2757, 0.7414, 0.6247], ["H", "2a", 0.3583, 0.6697, 0.5167], ["H", "2a", 0.3448, 0.2239, 0.6229], ["H", "2a", 0.4107, 0.1148, 0.0996], ["H", "2a", 0.4266, 0.915, -0.0192], ["H", "2a", 0.4205, 0.162, 0.5098], ["H", "2a", 0.4888, 0.2754, 0.3466], ["O", "2a", 0.4412, 0.9089, 0.3229], ["N", "2a", 0.5039, 0.4778, 0.3586], ["S", "2a", 0.2903, 0.509, 0.2648], ["Br", "2a", 0.3167, 0.3787, 0.8326]], "relaxed_in": "r²SCAN+rVV10", "starting_structure": "a measured one from the Crystallography Open Database"}, "ground_state": {"method": "r²SCAN+rVV10", "program": "our DFT code", "energy_above_hull_meV_per_atom": 180, "magnetic_order": "none"}, "notes_on_the_results": {"notes": ["The remaining notes are on the crystal's structure and ground state.", "The crystal's relaxation moved far from the starting structure.", "Its volume ends 10% smaller and its cell's c ends 8% shorter than in the measured structure from which it began. The calculation leaves out thermal and zero-point expansion."]}, "run_times": {"this_property": ["Our DFT code, r²SCAN+rVV10 single point with Bader charges (72 atoms, 72 k-points): 42 s on 16 vCPUs (AMD EPYC)."]}}